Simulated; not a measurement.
{"formula": "TiBr3", "space_group": "P6_3/mcm", "property": "band gap", "method": {"name": "HSE06, without phonons or spin–orbit coupling", "program": "dft", "known_error": "In our tests on 44 magnetic insulators of 3d metals, HSE06 missed the measured gap, mostly an edge of absorption, by 0.7 eV on average, and was usually too wide."}, "notes": ["Whether the gap is direct is judged in the zone of the magnetic cell, which is twice as large as the crystal's primitive cell and folds its bands.", "HSE06 can hold up moments and open a false gap in a compound that is really a metal, as many with one d electron or a mixed valence are.", "The remaining notes are on the crystal's structure and ground state.", "r²SCAN+U+rVV10 can choose the wrong magnetic order, or give one to a crystal that really has none.", "A U can give moments to a compound with one d electron that really has none, as it does the metal SrVO₃, and VO₂, whose ions really pair."], "caution": "The crystal's structure or ground state is in some doubt; see the notes after the results.", "values": {"band_gap_eV": 2.39, "gap_type": "direct", "least_direct_gap_eV": 2.39, "sizes_of_the_largest_moments_within_atomic_spheres_μB": {"Ti": 0.78}}, "structure": {"cell": {"a": 6.584, "c": 6.174}, "sites": [["Ti", "2b", 0, 0, 0], ["Br", "6g", 0.315, 0, 0.25]], "relaxed_in": "r²SCAN+U+rVV10 (U = 1.4 eV on Ti)", "starting_structure": "a calculated one from the Materials Cloud three-dimensional crystals database, as copied in the data set Massive Atomic Diversity"}, "ground_state": {"method": "r²SCAN+U+rVV10", "program": "dft", "energy_above_hull_meV_per_atom": 20, "band_gap_eV": 1.54, "magnetic_order": "antiferromagnetic"}, "notes_on_the_results": {"notes": ["The remaining notes are on the crystal's structure and ground state.", "The crystal lies 20 meV per atom above another structure of this formula, a measured one (COD 1535702) in space group P-1."]}, "run_times": {"this_property": ["HSE06 single point with band energies (16 atoms, 18 k-points, bands at 6 k-points, spin-polarised): 43 s on 16 vCPUs (AMD EPYC)."]}}